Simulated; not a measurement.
{"formula": "SrPt2AlSn", "space_group": "P4/nmm", "property": "electric field gradients and quadrupole couplings", "method": {"name": "r²SCAN", "program": "dft", "known_error": "These runs use's own PAW data, which differ from the ground state's."}, "notes": ["The gradients are for atoms at rest. Vzz is the tensor's principal value of largest size. A coupling is the size of eQVzz/h, for the isotope's tabulated quadrupole moment Q (Stone, IAEA, INDC(NDS)-0833, 2021). A site's number counts its element's sites in the structure's order.", "Spin–orbit coupling is left out, which can move the gradients at and beside Pt and Sn. In our tests it moved some heavy elements' by next to nothing, and Bi's in Bi₂Se₃ by over half."], "caution": "Some of these results are doubtful; see the notes after them.", "structure": {"origin_choice": 2, "cell": {"a": 4.43, "c": 10.934}, "sites": [["Sr", "2c", 0.25, 0.25, 0.2556], ["Pt", "2a", 0.75, 0.25, 0], ["Pt", "2c", 0.25, 0.25, 0.6156], ["Al", "2b", 0.75, 0.25, 0.5], ["Sn", "2c", 0.25, 0.25, 0.8644]], "relaxed_in": "r²SCAN", "starting_structure": "a guess, made by putting other elements into a known structure and scaling its cell"}, "values": {"sites": {"Sr": {"Vzz_1e21_V_per_m2": 0.79, "asymmetry": 0.0, "isotope": "87Sr", "quadrupole_coupling_size_MHz": 5.84, "highest_NQR_line_MHz": 0.973}, "Pt1": {"Vzz_1e21_V_per_m2": 1.25, "asymmetry": 0.0, "Vzz_axis": "along c"}, "Pt2": {"Vzz_1e21_V_per_m2": -4.76, "asymmetry": 0.0, "Vzz_axis": "along c (towards a neighbouring Sn)"}, "Al": {"Vzz_1e21_V_per_m2": -0.07, "asymmetry": 0.0, "isotope": "27Al", "quadrupole_coupling_size_MHz": 0.253, "highest_NQR_line_MHz": 0.076}, "Sn": {"Vzz_1e21_V_per_m2": -2.04, "asymmetry": 0.0}}}, "ground_state": {"method": "r²SCAN", "program": "dft", "energy_above_hull_meV_per_atom": 77, "magnetic_order": "none"}, "notes_on_the_results": {"notes": ["At Pt1, a coarser mesh of k-points changes the gradient by 18%.", "At Pt2, a coarser mesh of k-points changes the gradient by 6%.", "By Löwdin's projections in the DFT code, Pt1's d orbitals hold 9.09 electrons, and dxy + dx²−y² − (dxz + dyz)/2 − dz² is −0.01, with z along the axis of Vzz; Pt2's d orbitals hold 9.10 electrons, and dxy + dx²−y² − (dxz + dyz)/2 − dz² is +0.01, with z along the axis of Vzz. These counts move charge from anions to cations, so they compare only between sites with like neighbours, and to about 0.03 electron. A positive imbalance makes Vzz more positive, but uneven p orbitals, which aren't counted, often outweigh it.", "The gradient at Pt1 and Pt2 is what is left of large parts that cancel.", "At Sr, Al and Sn, a coarser mesh of k-points may change the gradient by up to a quarter, or by 0.04 × 10²¹ V/m² where it is small.", "We haven't compared a gradient at Pt1 and Pt2 with measurement, so the known error doesn't cover it.", "The remaining notes are on the crystal's structure and ground state.", "The crystal's relaxation moved far from the starting structure."]}, "run_times": {"this_property": ["r²SCAN single point with electric field gradients (10 atoms, 1,960 k-points): 86 s on 4 vCPUs (Intel Xeon).", "r²SCAN single point with electric field gradients on a coarser k-mesh as a check (10 atoms, 800 k-points): 54 s on 4 vCPUs (Intel Xeon).", "r²SCAN single point (10 atoms, 384 k-points): 17 s on 4 vCPUs (AMD EPYC).", "Together these used 10 vCPU-minutes."]}}